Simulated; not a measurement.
{"series": "The resistance that guests add to the Σ7 (111) twist boundary of Cu (fcc)", "what_changes": "the guest", "about": "These values are gathered from the members' own records, and the series may have further members that aren't given here. A pair of members is compared in the methods that have both. The methods disagree on it if two put it in opposite orders, each by more than any stated margin, and it's otherwise too close to tell if one is within that margin. Signs are counted likewise. A percentage is null where the mean size is within the margin. Agreement between methods doesn't show that they're right.", "quantities": [{"quantity": "the added specific resistance at 0.86 guests per nm², in fΩ m²", "methods_and_checks": [{"for": ["Ag", "Al", "B", "C", "Cl", "H", "Mg", "N", "Ni", "O", "Ru", "S", "Si", "Ta", "Ti", "Zn"], "about": "Landauer transmission from plane-wave DFT, in r²SCAN, PBEsol and LAK (the meta-GGA of Lebeda, Aschebrock and Kümmel), across one flat, ordered boundary that r²SCAN relaxed from potentials' proposals. The resistance leaves out the perfect crystals' ballistic one. We found no usable measurement of what a known amount of an impurity adds to a boundary's resistance. On elemental metals' clean boundaries this method missed its lab check, as in earlier studies, since real polycrystals resisted up to several times as much. The guests are an ordered array, relaxed from the lowest site that a dilute search found."}, {"for": ["Co"], "about": "The resistance leaves out the perfect crystals' ballistic one. We found no usable measurement of what a known amount of an impurity adds to a boundary's resistance. On elemental metals' clean boundaries this method missed its lab check, as in earlier studies, since real polycrystals resisted up to several times as much. The guests are an ordered array, relaxed from the lowest site that a dilute search found."}, {"for": ["Mn"], "about": "The resistance leaves out the perfect crystals' ballistic one. We found no usable measurement of what a known amount of an impurity adds to a boundary's resistance. On elemental metals' clean boundaries this method missed its lab check, as in earlier studies, since real polycrystals resisted up to several times as much. The guests are an ordered array, relaxed from the lowest site that a dilute search found."}], "members": [{"member": "Ag", "note": "The clean boundary has 0.104 fΩ m² in r²SCAN. From its start at the searched site the grains slid by 0.3 Å, and neighbours' distances changed by up to 2.0 Å. So the boundary has changed its form, and the added resistance includes that. In r²SCAN and PBEsol and LAK this cell or the clean one lacks the second, refined self-consistent run, so their difference is less sure.", "r²SCAN": 0.002, "PBEsol": 0.002, "LAK": 0.002}, {"member": "Al", "note": "The clean boundary has 0.104 fΩ m² in r²SCAN. From its start at the searched site the grains slid by 1.1 Å, and neighbours' distances changed by up to 1.3 Å. So the boundary has changed its form, and the added resistance includes that. In r²SCAN and PBEsol and LAK this cell or the clean one lacks the second, refined self-consistent run, so their difference is less sure.", "r²SCAN": -0.006, "PBEsol": -0.007, "LAK": -0.005}, {"member": "B", "note": "The clean boundary has 0.104 fΩ m² in r²SCAN. From its start at the searched site the grains slid by 0.1 Å, and neighbours' distances changed by up to 1.6 Å. So the boundary has changed its form, and the added resistance includes that. In r²SCAN and PBEsol and LAK this cell or the clean one lacks the second, refined self-consistent run, so their difference is less sure.", "r²SCAN": 0.032, "PBEsol": 0.03, "LAK": 0.035}, {"member": "C", "note": "The clean boundary has 0.104 fΩ m² in r²SCAN. From its start at the searched site the grains slid by 0.1 Å, and neighbours' distances changed by up to 1.6 Å. So the boundary has changed its form, and the added resistance includes that. In r²SCAN and PBEsol and LAK this cell or the clean one lacks the second, refined self-consistent run, so their difference is less sure.", "r²SCAN": 0.068, "PBEsol": 0.065, "LAK": 0.071}, {"member": "Cl", "note": "The clean boundary has 0.104 fΩ m² in r²SCAN. From its start at the searched site the grains slid by 0.3 Å, and neighbours' distances changed by up to 2.0 Å. So the boundary has changed its form, and the added resistance includes that. In r²SCAN and PBEsol and LAK this cell or the clean one lacks the second, refined self-consistent run, so their difference is less sure.", "r²SCAN": 0.071, "PBEsol": 0.068, "LAK": 0.072}, {"member": "Co", "PBEsol": 0.075, "LDA": 0.073}, {"member": "H", "note": "The clean boundary has 0.104 fΩ m² in r²SCAN. From its start at the searched site the grains slid by 0.1 Å, and neighbours' distances changed by up to 1.6 Å. So the boundary has changed its form, and the added resistance includes that. In r²SCAN and PBEsol and LAK this cell or the clean one lacks the second, refined self-consistent run, so their difference is less sure.", "r²SCAN": 0.005, "PBEsol": 0.003, "LAK": 0.005}, {"member": "Mg", "note": "The clean boundary has 0.104 fΩ m² in r²SCAN. From its start at the searched site the grains slid by 0.4 Å, and neighbours' distances changed by up to 2.1 Å. So the boundary has changed its form, and the added resistance includes that. In r²SCAN and PBEsol and LAK this cell or the clean one lacks the second, refined self-consistent run, so their difference is less sure.", "r²SCAN": -0.003, "PBEsol": -0.003, "LAK": -0.003}, {"member": "Mn", "r²SCAN": 0.01, "PBEsol": 0.022, "LDA": 0.027}, {"member": "N", "note": "The clean boundary has 0.104 fΩ m² in r²SCAN. From its start at the searched site the grains slid by 0.1 Å, and neighbours' distances changed by up to 1.6 Å. So the boundary has changed its form, and the added resistance includes that. In r²SCAN and PBEsol and LAK this cell or the clean one lacks the second, refined self-consistent run, so their difference is less sure.", "r²SCAN": 0.096, "PBEsol": 0.093, "LAK": 0.097}, {"member": "Ni", "note": "The clean boundary has 0.104 fΩ m² in r²SCAN. In r²SCAN the guest hardly binds to this boundary, if at all, so it wouldn't gather there. Its site lies 3.1 Å from the plane, inside a grain. From its start at the searched site the grains slid by 1.0 Å, and neighbours' distances changed by up to 0.9 Å. So the boundary has changed its form, and the added resistance includes that. In r²SCAN and PBEsol and LAK this cell or the clean one lacks the second, refined self-consistent run, so their difference is less sure.", "r²SCAN": 0.011, "PBEsol": 0.012, "LAK": 0.011}, {"member": "O", "note": "The clean boundary has 0.104 fΩ m² in r²SCAN. From its start at the searched site the grains slid by 0.1 Å, and neighbours' distances changed by up to 1.6 Å. So the boundary has changed its form, and the added resistance includes that. In r²SCAN and PBEsol and LAK this cell or the clean one lacks the second, refined self-consistent run, so their difference is less sure.", "r²SCAN": 0.076, "PBEsol": 0.074, "LAK": 0.077}, {"member": "Ru", "note": "The clean boundary has 0.104 fΩ m² in r²SCAN. In r²SCAN the guest hardly binds to this boundary, if at all, so it wouldn't gather there. Its site lies 3.1 Å from the plane, inside a grain. From its start at the searched site the grains slid by 1.0 Å, and neighbours' distances changed by up to 0.8 Å. So the boundary has changed its form, and the added resistance includes that. In r²SCAN and PBEsol and LAK this cell or the clean one lacks the second, refined self-consistent run, so their difference is less sure.", "r²SCAN": 0.137, "PBEsol": 0.138, "LAK": 0.135}, {"member": "S", "note": "The clean boundary has 0.104 fΩ m² in r²SCAN. From its start at the searched site the grains slid by 0.3 Å, and neighbours' distances changed by up to 2.0 Å. So the boundary has changed its form, and the added resistance includes that. In r²SCAN and PBEsol and LAK this cell or the clean one lacks the second, refined self-consistent run, so their difference is less sure.", "r²SCAN": 0.066, "PBEsol": 0.063, "LAK": 0.069}, {"member": "Si", "note": "The clean boundary has 0.104 fΩ m² in r²SCAN. From its start at the searched site the grains slid by 0.9 Å, and neighbours' distances changed by up to 1.3 Å. So the boundary has changed its form, and the added resistance includes that. In r²SCAN and PBEsol and LAK this cell or the clean one lacks the second, refined self-consistent run, so their difference is less sure.", "r²SCAN": 0.003, "PBEsol": 0.0, "LAK": 0.005}, {"member": "Ta", "note": "The clean boundary has 0.104 fΩ m² in r²SCAN. From its start at the searched site the grains slid by 1.1 Å, and neighbours' distances changed by up to 0.9 Å. So the boundary has changed its form, and the added resistance includes that. In r²SCAN and PBEsol and LAK this cell or the clean one lacks the second, refined self-consistent run, so their difference is less sure.", "r²SCAN": 0.116, "PBEsol": 0.115, "LAK": 0.115}, {"member": "Ti", "note": "The clean boundary has 0.104 fΩ m² in r²SCAN. From its start at the searched site the grains slid by 1.1 Å, and neighbours' distances changed by up to 0.9 Å. So the boundary has changed its form, and the added resistance includes that. In r²SCAN and PBEsol and LAK this cell or the clean one lacks the second, refined self-consistent run, so their difference is less sure.", "r²SCAN": 0.079, "PBEsol": 0.079, "LAK": 0.079}, {"member": "Zn", "note": "The clean boundary has 0.104 fΩ m² in r²SCAN. From its start at the searched site the grains slid by 1.0 Å, and neighbours' distances changed by up to 0.9 Å. So the boundary has changed its form, and the added resistance includes that. In r²SCAN and PBEsol and LAK this cell or the clean one lacks the second, refined self-consistent run, so their difference is less sure.", "r²SCAN": -0.007, "PBEsol": -0.008, "LAK": -0.007}], "agreement": {"margin": 0.0031, "r²SCAN against PBEsol": {"on_each_member's_sign": {"agree": 13, "disagree": 0, "too_close_to_tell": 4}, "on_each_pair's_order": {"agree": 126, "disagree": 0, "too_close_to_tell": 10}, "mean_difference": 0.000588, "mean_absolute_difference_as_percent_of_the_mean_size": 4.9, "mean_absolute_difference_in_changes_between_members_as_percent_of_their_mean_size": 5.7}, "LAK against PBEsol": {"on_each_member's_sign": {"agree": 12, "disagree": 0, "too_close_to_tell": 4}, "on_each_pair's_order": {"agree": 110, "disagree": 0, "too_close_to_tell": 10}, "mean_difference": 0.00212, "mean_absolute_difference_as_percent_of_the_mean_size": 5.5, "mean_absolute_difference_in_changes_between_members_as_percent_of_their_mean_size": 5.8}, "LDA against PBEsol": {"on_each_member's_sign": {"agree": 2, "disagree": 0}, "on_each_pair's_order": {"agree": 1, "disagree": 0}, "mean_difference": 0.0015, "mean_absolute_difference_as_percent_of_the_mean_size": 7.2, "mean_absolute_difference_in_changes_between_members_as_percent_of_their_mean_size": 13.2}}}, {"quantity": "the added specific resistance at 2.58 guests per nm², in fΩ m²", "methods_and_checks": [{"for": ["Ag", "Al", "B", "C", "Cl", "H", "Mg", "N", "Ni", "O", "Ru", "S", "Si", "Ta", "Ti", "Zn"], "about": "Landauer transmission from plane-wave DFT, in r²SCAN, PBEsol and LAK (the meta-GGA of Lebeda, Aschebrock and Kümmel), across one flat, ordered boundary that r²SCAN relaxed from potentials' proposals. The resistance leaves out the perfect crystals' ballistic one. We found no usable measurement of what a known amount of an impurity adds to a boundary's resistance. On elemental metals' clean boundaries this method missed its lab check, as in earlier studies, since real polycrystals resisted up to several times as much. The guests are an ordered array, relaxed from the lowest site that a dilute search found."}, {"for": ["Co", "Mn"], "about": "The resistance leaves out the perfect crystals' ballistic one. We found no usable measurement of what a known amount of an impurity adds to a boundary's resistance. On elemental metals' clean boundaries this method missed its lab check, as in earlier studies, since real polycrystals resisted up to several times as much. The guests are an ordered array, relaxed from the lowest site that a dilute search found."}], "members": [{"member": "Ag", "note": "The clean boundary has 0.104 fΩ m² in r²SCAN. From its start at the searched site the grains slid by 0.4 Å, and neighbours' distances changed by up to 2.0 Å. So the boundary has changed its form, and the added resistance includes that. In r²SCAN and PBEsol and LAK this cell or the clean one lacks the second, refined self-consistent run, so their difference is less sure.", "r²SCAN": 0.016, "PBEsol": 0.016, "LAK": 0.016}, {"member": "Al", "note": "The clean boundary has 0.104 fΩ m² in r²SCAN. From its start at the searched site the grains slid by 0.1 Å, and neighbours' distances changed by up to 1.6 Å. So the boundary has changed its form, and the added resistance includes that. In r²SCAN and PBEsol and LAK this cell or the clean one lacks the second, refined self-consistent run, so their difference is less sure.", "r²SCAN": 0.029, "PBEsol": 0.025, "LAK": 0.033}, {"member": "B", "note": "The clean boundary has 0.104 fΩ m² in r²SCAN. From its start at the searched site the grains slid by 0.1 Å, and neighbours' distances changed by up to 1.6 Å. So the boundary has changed its form, and the added resistance includes that. In r²SCAN and PBEsol and LAK this cell or the clean one lacks the second, refined self-consistent run, so their difference is less sure.", "r²SCAN": 0.136, "PBEsol": 0.131, "LAK": 0.148}, {"member": "C", "note": "The clean boundary has 0.104 fΩ m² in r²SCAN. From its start at the searched site the grains slid by 0.1 Å, and neighbours' distances changed by up to 1.6 Å. So the boundary has changed its form, and the added resistance includes that. In r²SCAN and PBEsol and LAK this cell or the clean one lacks the second, refined self-consistent run, so their difference is less sure.", "r²SCAN": 0.288, "PBEsol": 0.281, "LAK": 0.303}, {"member": "Cl", "note": "The clean boundary has 0.104 fΩ m² in r²SCAN. From its start at the searched site the grains slid by 0.5 Å, and neighbours' distances changed by up to 1.7 Å. So the boundary has changed its form, and the added resistance includes that. In r²SCAN and PBEsol and LAK this cell or the clean one lacks the second, refined self-consistent run, so their difference is less sure.", "r²SCAN": 0.332, "PBEsol": 0.312, "LAK": 0.346}, {"member": "Co", "r²SCAN": 0.052, "PBEsol": 0.221, "LDA": 0.221}, {"member": "H", "note": "The clean boundary has 0.104 fΩ m² in r²SCAN. From its start at the searched site the grains slid by 0.1 Å, and neighbours' distances changed by up to 1.7 Å. So the boundary has changed its form, and the added resistance includes that. In r²SCAN and PBEsol and LAK this cell or the clean one lacks the second, refined self-consistent run, so their difference is less sure.", "r²SCAN": 0.021, "PBEsol": 0.017, "LAK": 0.024}, {"member": "Mg", "note": "The clean boundary has 0.104 fΩ m² in r²SCAN. From its start at the searched site the grains slid by 0.4 Å, and neighbours' distances changed by up to 2.1 Å. So the boundary has changed its form, and the added resistance includes that. In r²SCAN and PBEsol and LAK this cell or the clean one lacks the second, refined self-consistent run, so their difference is less sure.", "r²SCAN": 0.008, "PBEsol": 0.006, "LAK": 0.009}, {"member": "Mn", "r²SCAN": 0.056, "PBEsol": 0.099, "LDA": 0.115}, {"member": "N", "note": "The clean boundary has 0.104 fΩ m² in r²SCAN. In r²SCAN and PBEsol and LAK this cell or the clean one lacks the second, refined self-consistent run, so their difference is less sure.", "r²SCAN": 0.418, "PBEsol": 0.411, "LAK": 0.429}, {"member": "Ni", "note": "The clean boundary has 0.104 fΩ m² in r²SCAN. In r²SCAN the guest hardly binds to this boundary, if at all, so it wouldn't gather there. Its site lies 3.1 Å from the plane, inside a grain. From its start at the searched site the grains slid by 0.9 Å, and neighbours' distances changed by up to 0.9 Å. So the boundary has changed its form, and the added resistance includes that. In r²SCAN and PBEsol and LAK this cell or the clean one lacks the second, refined self-consistent run, so their difference is less sure.", "r²SCAN": 0.053, "PBEsol": 0.052, "LAK": 0.054}, {"member": "O", "note": "The clean boundary has 0.104 fΩ m² in r²SCAN. From its start at the searched site the grains slid by 0.1 Å, and neighbours' distances changed by up to 1.2 Å. So the boundary has changed its form, and the added resistance includes that. In r²SCAN and PBEsol and LAK this cell or the clean one lacks the second, refined self-consistent run, so their difference is less sure.", "r²SCAN": 0.315, "PBEsol": 0.306, "LAK": 0.32}, {"member": "Ru", "note": "The clean boundary has 0.104 fΩ m² in r²SCAN. In r²SCAN the guest hardly binds to this boundary, if at all, so it wouldn't gather there. Its site lies 3.1 Å from the plane, inside a grain. From its start at the searched site the grains slid by 1.0 Å, and neighbours' distances changed by up to 0.8 Å. So the boundary has changed its form, and the added resistance includes that. In r²SCAN and PBEsol and LAK this cell or the clean one lacks the second, refined self-consistent run, so their difference is less sure.", "r²SCAN": 0.448, "PBEsol": 0.45, "LAK": 0.442}, {"member": "S", "note": "The clean boundary has 0.104 fΩ m² in r²SCAN. From its start at the searched site the grains slid by 0.4 Å, and neighbours' distances changed by up to 1.5 Å. So the boundary has changed its form, and the added resistance includes that. In r²SCAN and PBEsol and LAK this cell or the clean one lacks the second, refined self-consistent run, so their difference is less sure.", "r²SCAN": 0.261, "PBEsol": 0.237, "LAK": 0.281}, {"member": "Si", "note": "The clean boundary has 0.104 fΩ m² in r²SCAN. From its start at the searched site the grains slid by 0.4 Å, and neighbours' distances changed by up to 1.7 Å. So the boundary has changed its form, and the added resistance includes that. In r²SCAN and PBEsol and LAK this cell or the clean one lacks the second, refined self-consistent run, so their difference is less sure.", "r²SCAN": 0.066, "PBEsol": 0.059, "LAK": 0.074}, {"member": "Ta", "note": "The clean boundary has 0.104 fΩ m² in r²SCAN. From its start at the searched site the grains slid by 0.4 Å, and neighbours' distances changed by up to 2.0 Å. So the boundary has changed its form, and the added resistance includes that. In r²SCAN and PBEsol and LAK this cell or the clean one lacks the second, refined self-consistent run, so their difference is less sure.", "r²SCAN": 0.354, "PBEsol": 0.353, "LAK": 0.359}, {"member": "Ti", "note": "The clean boundary has 0.104 fΩ m² in r²SCAN. From its start at the searched site the grains slid by 1.0 Å, and neighbours' distances changed by up to 0.9 Å. So the boundary has changed its form, and the added resistance includes that. In r²SCAN and PBEsol and LAK this cell or the clean one lacks the second, refined self-consistent run, so their difference is less sure.", "r²SCAN": 0.329, "PBEsol": 0.333, "LAK": 0.332}, {"member": "Zn", "note": "The clean boundary has 0.104 fΩ m² in r²SCAN. From its start at the searched site the grains slid by 1.0 Å, and neighbours' distances changed by up to 0.8 Å. So the boundary has changed its form, and the added resistance includes that. In r²SCAN and PBEsol and LAK this cell or the clean one lacks the second, refined self-consistent run, so their difference is less sure.", "r²SCAN": 0.0, "PBEsol": -0.001, "LAK": 0.0}], "agreement": {"margin": 0.0031, "PBEsol against r²SCAN": {"on_each_member's_sign": {"agree": 17, "disagree": 0, "too_close_to_tell": 1}, "on_each_pair's_order": {"agree": 145, "disagree": 4, "too_close_to_tell": 4}, "mean_difference": 0.007, "mean_absolute_difference_as_percent_of_the_mean_size": 9.7, "mean_absolute_difference_in_changes_between_members_as_percent_of_their_mean_size": 16.5}, "LAK against r²SCAN": {"on_each_member's_sign": {"agree": 15, "disagree": 0, "too_close_to_tell": 1}, "on_each_pair's_order": {"agree": 119, "disagree": 0, "too_close_to_tell": 1}, "mean_difference": 0.006, "mean_absolute_difference_as_percent_of_the_mean_size": 3.5, "mean_absolute_difference_in_changes_between_members_as_percent_of_their_mean_size": 4.1}, "LDA against r²SCAN": {"on_each_member's_sign": {"agree": 2, "disagree": 0}, "on_each_pair's_order": {"agree": 0, "disagree": 1}, "mean_difference": 0.114, "mean_absolute_difference_as_percent_of_the_mean_size": 211.1, "mean_absolute_difference_in_changes_between_members_as_percent_of_their_mean_size": 2750.0}}}]}